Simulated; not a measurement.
{"material": "In(101) on O-ended PtCoO₂(01−11) (delafossite structure)", "family": "metal films on ceramics with which they would react", "design": {"metal": "In(101)", "substrate": "PtCoO2(01-11):O"}, "interface": "In(101) on O-ended PtCoO₂(01−11) (delafossite structure)", "metal_structure": "body-centred tetragonal", "model": "A clean film on a clean face, at 0 K. It is strained to a common cell with at least six of its atoms to a layer, and never to a smaller one or a multiple of that, even where the two lattices match, so it usually meets the face at many different sites. The work of adhesion is the work to part them, or twice the metal's surface energy if that is less. The contact angle follows from it by the Young–Dupré equation.", "method": "r²SCAN+rVV10 with PAW at 450 eV, in the DFT code. The learned potential PET-MAD searched for the face's reconstruction and the film's placing, and DFT relaxed the lowest that it found, with the ceramic's lower half held and the film's outer layers rigid. There is no dipole correction. Each material's crystal and surface energy, and an insulator's band edges, were calculated once beforehand, and aren't among this design's timed runs.", "check_against_measurements": {"summary": "This method failed its check. On 45 pairs that would react, changes in the work of adhesion were 1.3 J/m² from those of liquid drops, mostly read at second hand, where 0.45 was allowed and predicting none gives 0.94. Under half of the large changes had the right sign. The drops' works were divided by 0.78, for temperature. A real drop lies on the products of its reaction, while this film lies on the unreacted crystal. The angle was not scored, and the height and any barrier are unchecked.", "properties": {}}, "known_limit": "There is no Hubbard U, and no spin unless the metal is a magnet, so the oxide's metal ions at the cut face may be poorly described.", "warnings": ["This face's ending names its highest atoms, or an ionic crystal's highest cation, which needn't make up its whole outer plane."], "work_of_adhesion_J_per_m2": 1.03, "work_to_part_J_per_m2": 2.11, "work_to_part_before_sides_relax_J_per_m2": 2.51, "work_to_part_by_PET_MAD_J_per_m2": 1.65, "given_back_as_sides_relax_J_per_m2": {"film": 0.14, "ceramic": 0.26}, "contact_angle_degrees": 0, "metal_surface_energy_J_per_m2": 0.52, "ceramic_surface_energy_mean_of_both_faces_J_per_m2": 2.37, "first_layer_above_highest_ceramic_atom_angstrom": 1.15, "first_layer_to_nearest_ceramic_atom": {"In–Co": {"least_angstrom": 2.58, "mean_angstrom": 3.16, "film_atoms": 11, "film_atoms_near_the_least": 5, "near_means_within_angstrom": 0.35}, "In–O": {"least_angstrom": 2.16, "mean_angstrom": 2.67, "film_atoms": 11, "film_atoms_near_the_least": 6, "near_means_within_angstrom": 0.35}, "In–Pt": {"least_angstrom": 2.68, "mean_angstrom": 3.16, "film_atoms": 11, "film_atoms_near_the_least": 6, "near_means_within_angstrom": 0.35}}, "in_the_top_angstrom_of_a_cell_of_the_bare_face": "3 O, 1 Pt and 1 Co", "area_angstrom2": 100.8, "film_principal_strains": [0.0014, -0.0366], "angle_as_laid_between_film_shortest_in_plane_bond_and_face_shortest_repeat_degrees": 31.3, "k_mesh": [5, 2, 1], "crystals": ["PtCoO₂ is indexed in R-3m, with a = 2.811 Å, c = 17.763 Å, as DFT relaxed it. It started from the Materials Project's entry mp-19210, which PET-MAD relaxed first."], "structure_relaxed_by_PET_MAD": {"cell_angstrom": [[0.439, -5.606, 0.0], [17.765, 2.803, 0.0], [0.0, 0.0, 29.476]], "elements": ["Co", "Co", "O", "O", "Pt", "Pt", "O", "O", "Co", "Co", "O", "O", "Pt", "Pt", "O", "O", "Co", "Co", "O", "O", "Pt", "Pt", "O", "O", "Co", "Co", "O", "O", "Pt", "Pt", "O", "O", "Co", "Co", "O", "O", "Pt", "Pt", "O", "O", "Co", "Co", "O", "O", "Pt", "Pt", "O", "O", "Co", "Co", "O", "O", "Pt", "Pt", "O", "O", "Co", "Co", "O", "O", "Pt", "Pt", "O", "O", "Co", "Co", "O", "O", "Pt", "Pt", "O", "O", "Co", "Co", "O", "O", "Pt", "Pt", "O", "O", "Co", "Co", "O", "O", "Pt", "Pt", "O", "O", "In", "In", "In", "In", "In", "In", "In", "In", "In", "In", "In", "In", "In", "In", "In", "In", "In", "In", "In", "In", "In", "In", "In", "In", "In", "In", "In", "In", "In", "In", "In", "In", "In", "In", "In", "In", "In", "In", "In", "In", "In", "In", "In", "In"], "positions_angstrom": [[9.431, -3.489, 5.5], [9.211, -0.686, 5.5], [14.099, 1.105, 5.539], [14.318, -1.698, 5.539], [12.17, 0.954, 5.855], [12.39, -1.849, 5.855], [10.164, 0.798, 6.032], [10.384, -2.005, 6.032], [15.411, -3.022, 6.208], [15.191, -0.22, 6.208], [2.602, -4.026, 6.358], [2.383, -1.223, 6.358], [0.674, -4.178, 6.679], [0.455, -1.375, 6.679], [16.217, 1.271, 6.847], [16.437, -1.532, 6.847], [3.262, 0.256, 7.014], [3.482, -2.547, 7.014], [8.669, -3.55, 7.162], [8.45, -0.747, 7.162], [6.712, -3.704, 7.443], [6.492, -0.901, 7.443], [4.732, -3.859, 7.647], [4.512, -1.056, 7.647], [9.426, 0.739, 7.807], [9.646, -2.063, 7.807], [14.764, -3.073, 7.95], [14.544, -0.27, 7.95], [12.799, -3.226, 8.217], [12.579, -0.424, 8.217], [10.829, -3.38, 8.471], [10.61, -0.578, 8.471], [15.505, 1.216, 8.6], [15.725, -1.587, 8.6], [2.624, 0.206, 8.758], [2.844, -2.597, 8.758], [0.658, 0.052, 9.023], [0.878, -2.751, 9.023], [16.894, -2.905, 9.287], [16.674, -0.103, 9.287], [4.023, -3.915, 9.418], [3.803, -1.112, 9.418], [8.696, 0.682, 9.549], [8.916, -2.121, 9.549], [6.727, 0.527, 9.82], [6.947, -2.275, 9.82], [4.746, 0.372, 10.116], [4.965, -2.431, 10.118], [10.098, -3.44, 10.229], [9.873, -0.636, 10.235], [14.768, 1.164, 10.342], [14.986, -1.641, 10.346], [12.79, 1.005, 10.588], [13.008, -1.797, 10.6], [10.829, 0.844, 10.893], [11.042, -1.951, 10.909], [16.157, -2.962, 11.026], [15.933, -0.15, 11.026], [3.287, -3.972, 11.175], [3.071, -1.171, 11.174], [1.302, -4.124, 11.402], [1.083, -1.324, 11.385], [16.886, 1.329, 11.691], [17.099, -1.472, 11.691], [4.01, 0.318, 11.897], [4.232, -2.497, 11.901], [9.378, -3.5, 11.973], [9.144, -0.691, 11.995], [7.397, -3.653, 12.192], [7.155, -0.842, 12.196], [5.435, -3.808, 12.526], [5.202, -1.003, 12.535], [10.092, 0.788, 12.696], [10.321, -2.016, 12.691], [15.402, -3.03, 12.76], [15.164, -0.192, 12.755], [13.423, -3.186, 12.997], [13.175, -0.354, 13.0], [11.461, -3.344, 13.368], [11.22, -0.537, 13.41], [16.096, 1.272, 13.524], [16.294, -1.531, 13.454], [3.196, 0.233, 13.588], [3.418, -2.554, 13.599], [1.2, 0.077, 13.804], [1.413, -2.69, 13.815], [17.425, -2.826, 14.205], [17.204, -0.079, 14.202], [2.006, -6.899, 16.221], [5.02, -6.672, 14.706], [8.25, -6.761, 14.75], [11.207, -6.484, 15.636], [14.612, -7.116, 15.28], [18.022, -7.038, 16.014], [3.741, -9.592, 15.431], [6.597, -9.454, 14.734], [9.124, -3.869, 14.826], [12.104, -3.643, 15.603], [15.167, -4.298, 15.707], [4.238, -6.658, 18.339], [7.216, -6.628, 17.605], [10.195, -6.534, 18.656], [13.538, -6.509, 18.268], [16.751, -6.455, 18.67], [2.748, -9.484, 18.451], [6.02, -9.429, 18.59], [9.063, -9.39, 17.92], [12.128, -9.316, 18.677], [14.937, -3.675, 18.601], [18.17, -3.696, 18.65], [1.944, -5.559, 21.277], [5.214, -5.559, 21.277], [8.483, -5.559, 21.277], [11.753, -5.559, 21.277], [15.023, -5.559, 21.277], [18.293, -5.559, 21.277], [3.798, -8.362, 21.277], [7.068, -8.362, 21.277], [10.338, -8.362, 21.277], [13.608, -8.362, 21.277], [16.878, -8.362, 21.277], [2.256, -7.518, 23.976], [5.526, -7.518, 23.976], [8.796, -7.518, 23.976], [12.066, -7.518, 23.976], [15.336, -7.518, 23.976], [18.606, -7.518, 23.976], [4.111, -10.321, 23.976], [6.941, -4.715, 23.976], [10.211, -4.715, 23.976], [13.481, -4.715, 23.976], [16.751, -4.715, 23.976]]}, "structure_relaxed_by_DFT": {"cell_angstrom": [[0.439, -5.606, 0.0], [17.765, 2.803, 0.0], [0.0, 0.0, 29.476]], "elements": ["Co", "Co", "O", "O", "Pt", "Pt", "O", "O", "Co", "Co", "O", "O", "Pt", "Pt", "O", "O", "Co", "Co", "O", "O", "Pt", "Pt", "O", "O", "Co", "Co", "O", "O", "Pt", "Pt", "O", "O", "Co", "Co", "O", "O", "Pt", "Pt", "O", "O", "Co", "Co", "O", "O", "Pt", "Pt", "O", "O", "Co", "Co", "O", "O", "Pt", "Pt", "O", "O", "Co", "Co", "O", "O", "Pt", "Pt", "O", "O", "Co", "Co", "O", "O", "Pt", "Pt", "O", "O", "Co", "Co", "O", "O", "Pt", "Pt", "O", "O", "Co", "Co", "O", "O", "Pt", "Pt", "O", "O", "In", "In", "In", "In", "In", "In", "In", "In", "In", "In", "In", "In", "In", "In", "In", "In", "In", "In", "In", "In", "In", "In", "In", "In", "In", "In", "In", "In", "In", "In", "In", "In", "In", "In", "In", "In", "In", "In", "In", "In", "In", "In", "In", "In"], "positions_angstrom": [[9.431, -3.489, 5.5], [9.211, -0.686, 5.5], [14.099, 1.105, 5.539], [14.318, -1.698, 5.539], [12.17, 0.954, 5.855], [12.39, -1.849, 5.855], [10.164, 0.798, 6.032], [10.384, -2.005, 6.032], [15.411, -3.022, 6.208], [15.191, -0.22, 6.208], [2.602, -4.026, 6.358], [2.383, -1.223, 6.358], [0.674, -4.178, 6.679], [0.455, -1.375, 6.679], [16.217, 1.271, 6.847], [16.437, -1.532, 6.847], [3.262, 0.256, 7.014], [3.482, -2.547, 7.014], [8.669, -3.55, 7.162], [8.45, -0.747, 7.162], [6.712, -3.704, 7.443], [6.492, -0.901, 7.443], [4.732, -3.859, 7.647], [4.512, -1.056, 7.647], [9.426, 0.739, 7.807], [9.646, -2.063, 7.807], [14.764, -3.073, 7.95], [14.544, -0.27, 7.95], [12.799, -3.226, 8.217], [12.579, -0.424, 8.217], [10.829, -3.38, 8.471], [10.61, -0.578, 8.471], [15.505, 1.216, 8.6], [15.725, -1.587, 8.6], [2.624, 0.206, 8.758], [2.844, -2.597, 8.758], [0.658, 0.052, 9.023], [0.878, -2.751, 9.023], [16.894, -2.905, 9.287], [16.674, -0.103, 9.287], [4.023, -3.915, 9.418], [3.803, -1.112, 9.418], [8.696, 0.682, 9.549], [8.916, -2.121, 9.549], [6.727, 0.527, 9.82], [6.947, -2.275, 9.82], [4.755, 0.371, 10.11], [4.976, -2.433, 10.106], [10.099, -3.439, 10.235], [9.88, -0.632, 10.232], [14.759, 1.156, 10.341], [14.978, -1.646, 10.344], [12.778, 1.002, 10.588], [13.0, -1.796, 10.591], [10.828, 0.85, 10.895], [11.048, -1.952, 10.891], [16.151, -2.97, 11.029], [15.928, -0.157, 11.029], [3.284, -3.99, 11.173], [3.066, -1.186, 11.168], [1.297, -4.139, 11.413], [1.076, -1.336, 11.389], [16.881, 1.321, 11.689], [17.095, -1.482, 11.692], [4.013, 0.302, 11.894], [4.238, -2.518, 11.884], [9.364, -3.5, 11.962], [9.141, -0.678, 11.952], [7.378, -3.662, 12.171], [7.154, -0.832, 12.162], [5.423, -3.828, 12.538], [5.204, -1.021, 12.528], [10.044, 0.792, 12.734], [10.269, -2.011, 12.704], [15.384, -3.046, 12.736], [15.154, -0.199, 12.737], [13.392, -3.177, 12.948], [13.163, -0.358, 12.99], [11.427, -3.324, 13.382], [11.204, -0.542, 13.405], [16.072, 1.254, 13.531], [16.263, -1.547, 13.459], [3.213, 0.186, 13.582], [3.42, -2.596, 13.561], [1.207, 0.05, 13.783], [1.416, -2.714, 13.778], [17.429, -2.837, 14.179], [17.21, -0.096, 14.177], [2.076, -6.961, 16.189], [5.035, -6.774, 14.677], [8.549, -7.509, 14.424], [11.328, -7.247, 15.544], [14.616, -7.244, 15.25], [18.075, -7.05, 15.973], [3.842, -9.623, 15.319], [6.737, -9.707, 14.779], [9.351, -4.655, 15.179], [12.57, -4.38, 15.32], [15.674, -4.408, 15.966], [4.397, -6.569, 18.151], [7.246, -6.602, 16.999], [10.075, -6.502, 18.448], [13.391, -6.27, 18.024], [16.592, -6.144, 18.438], [2.83, -9.406, 18.298], [6.019, -9.322, 18.366], [8.958, -9.377, 17.978], [12.033, -9.242, 18.345], [14.739, -3.265, 18.488], [18.109, -3.489, 18.462], [1.984, -5.477, 21.103], [5.254, -5.477, 21.103], [8.524, -5.477, 21.103], [11.794, -5.477, 21.103], [15.064, -5.477, 21.103], [18.334, -5.477, 21.103], [3.839, -8.279, 21.103], [7.109, -8.279, 21.103], [10.379, -8.279, 21.103], [13.648, -8.279, 21.103], [16.918, -8.279, 21.103], [2.297, -7.436, 23.802], [5.566, -7.436, 23.802], [8.836, -7.436, 23.802], [12.106, -7.436, 23.802], [15.376, -7.436, 23.802], [18.646, -7.436, 23.802], [4.151, -10.239, 23.802], [6.982, -4.633, 23.802], [10.252, -4.633, 23.802], [13.522, -4.633, 23.802], [16.791, -4.633, 23.802]]}, "work_of_adhesion_is_capped": "The calculated work to part is larger than the metal's own work of cohesion, so the work of adhesion is the latter. The work to part is the interface's, and a margin of under about 0.1 J/m² doesn't settle which would break first.", "notes_on_the_results": {"warnings": ["By PET-MAD's energies of known phases, these two would react, by 0.43 eV an atom. This is their contact before any new phase has grown."]}, "run_times": ["search of a film's placings with PET-MAD (132 atoms): 91 s on 16 vCPUs (AMD EPYC).", "r²SCAN+rVV10 relaxation of a slab, 5 runs (44 to 132 atoms): 105 to 1,510 s each on 16 vCPUs (AMD EPYC, Intel Xeon)."]}